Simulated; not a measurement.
{"formula": "CeBi2NpO8", "space_group": "P-1", "property": "refractive index and optical absorption", "method": {"name": "r²SCAN by independent particles, moved to HSE06's gap, without excitons, local fields, phonons or spin–orbit coupling", "program": "dft", "known_error": "We have no test on magnets, and in our tests on 54 other crystals with direct gaps over 1.2 eV, it missed the refractive index measured below the gap by 3% on average."}, "notes": ["Spin–orbit coupling, which is left out, splits a partly filled f shell, and may change the gap and this spectrum markedly.", "The onsets share the error of HSE06's gap. We have no test on such magnets, and in our tests on four magnetic dioxides of actinides HSE06 missed the measured gap by 0.3 eV on average.", "Coordinates of k are in the reciprocal axes of the conventional cell.", "The remaining notes are on the crystal's structure and ground state.", "A partly filled 5f shell has several states in r²SCAN, and a calculation can end in one that is up to 0.1 eV per atom above the lowest, with another gap and another ranking of the magnetic orders.", "The ground state's moments on neptunium are the spins alone, without the orbital moments that spin–orbit coupling brings. The real moments on neptunium, and their order, may be quite different, or they may vanish.", "r²SCAN puts the filled 5f levels of neptunium too high and the empty ones too low, so the real gap may be much wider than r²SCAN's, as it was by 1.5 to 2 eV in our tests of three dioxides.", "With spin–orbit coupling a gap in r²SCAN is usually too narrow, so it needn't be nearer the real one than the gap without.", "r²SCAN can choose the wrong magnetic order, or give one to a crystal that really has none."], "caution": "The crystal's structure or ground state is in some doubt; see the notes after the results.", "values": {"refractive_index_at_long_wavelengths": 2.54, "electronic_permittivity": 6.47, "refractive_index_at_589_nm": 3.01, "refractive_index_at_589_nm_by_polarisation": {"at 49° from a": 2.63, "at 46° from b": 2.86, "at 41° from a": 3.48}, "birefringence_at_long_wavelengths": 0.347, "birefringence_at_589_nm": 0.848, "abbe_number": null, "onset_of_direct_absorption_at_1_per_μm_eV": 2.11, "onset_above_band_gap_eV": 0.14, "onset_of_direct_absorption_at_10_per_μm_eV": 2.74, "direct_absorption_at_589_nm_per_μm": 0, "efficiency_of_an_ideal_solar_cell_0.5_μm_thick_by_direct_absorption_percent": 18.7}, "structure": {"cell": {"a": 3.875, "b": 5.659, "c": 7.721, "alpha": 86.75, "beta": 88.82, "gamma": 86.54}, "sites": [["Ce", "1a", 0, 0, 0], ["Bi", "2i", 0.4969, 0.5322, 0.2447], ["Np", "1b", 0, 0, 0.5], ["O", "2i", 0.0245, 0.2646, 0.7553], ["O", "2i", 0.0258, 0.1891, 0.2829], ["O", "2i", 0.457, 0.7851, 0.4726], ["O", "2i", 0.4916, 0.7607, 0.9965]], "relaxed_in": "r²SCAN", "starting_structure": "a calculated one from the Alexandria database"}, "ground_state": {"method": "r²SCAN", "program": "dft", "energy_above_hull_meV_per_atom": 75, "magnetic_order": "ferromagnetic", "kind_of_order_is_decided_in_this_method": false}, "notes_on_the_results": {"notes": ["Every transition is moved up by 0.98 eV, which makes the least direct gap 2.11 eV, as in HSE06. The band gap in HSE06 is 1.96 eV, and without phonons nothing is absorbed between the two.", "The transition across r²SCAN's least direct gap, at a point near k = (0.4, 0.43, −0.1), is weak: its Kane energy 2|p|²/m is 0.06 eV, as a mean over polarisations. No transition at that point up to 3.0 eV higher has a mean Kane energy of 1 eV.", "Some polarisation reaches 1 per μm at 2.11 eV, and at 2.21 eV all of them do, a spread of 0.11 eV. The first polarisation lies at 49° from c and the last at 39° from c, 82° apart.", "Up to 9 eV, the mean ε₂, smoothed by 0.1 eV, has peaks of 4.6 at 4.0 eV and 7.9 at 7.7 eV.", "The mean index rises by 0.1063 from 656 to 486 nm, for an Abbe number of 19.0, which doesn't count, since the crystal absorbs at or near those wavelengths.", "Sunlight (AM1.5G) offers 15.4 mA/cm² above the band gap of 1.96 eV, of which a film 500 nm thick on a mirror, with no reflection at its front, absorbs 12.2 by direct transitions. With only the radiative loss of a perfect absorber with that gap, a film's efficiency would be 18.7%.", "In a magnet one shift for all transitions is crude, and those within an ion's own shell, which colour many such crystals, are missing. With Bi and Np, spin–orbit coupling could lower the edge by anything from almost nothing to about 1.2 eV, and no value from this spectrum is corrected for that. If p, d or f levels of Bi and Np form a band edge, spin–orbit coupling mixes them, which can brighten a weak or forbidden transition, though not one that parity forbids, and can shrink the spread between polarisations. r²SCAN misplaces the f levels of Ce and Np, so the transitions from or to them are unreliable.", "The remaining notes are on the crystal's structure and ground state.", "The magnetic order is undecided, since the lowest states are too close to rank with confidence."]}, "run_times": {"this_property": ["HSE06 single point with band energies, 2 runs (12 atoms, 48 k-points, bands at 7 k-points, spin-polarised): 12 to 13 min each on 16 vCPUs (Intel Xeon).", "PBEsol+U single point, 2 runs (12 atoms, 16 k-points, spin-polarised): 16 to 19 s each on 4 vCPUs (Intel Xeon).", "PBEsol+U search for the lowest filling of the orbitals (12 atoms, 16 k-points, spin-polarised, light settings): 48 s on 4 vCPUs (Intel Xeon).", "r²SCAN single point with independent-particle optics, 2 runs (12 atoms, 240 k-points, spin-polarised): 66 s (1 k-point for the optics, 40 empty bands) and 27 min (61 empty bands, k·p interpolation between the k-points) on 16 vCPUs (Intel Xeon).", "Together these used 14 vCPU-hours."]}}